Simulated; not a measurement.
{"formula": "Zn2MnTa2O8", "space_group": "C2/c", "property": "surface energy and band edges", "of": {"face": "(1 0 0)", "termination": "Zn, with O at 0.50 Å beneath it as cut"}, "method": {"name": "r²SCAN+U (U = 1.7 eV on Mn) on a slab, with HSE06 for the band edges that are marked so", "program": "dft", "known_error": "Magnets with a gap are untested, and on ten faces of other crystals ionisation energies were on average 0.8 eV too low in r²SCAN and 0.4 eV off in HSE06, and up to 1.7 and 1.1 too low. No slab in those tests had a U."}, "notes": ["The slab was started in the crystal's magnetic order, and no other was tried at the face.", "The moments are sizes, for each element's outermost atoms, however deep those lie. Each is within a sphere whose radius is about 0.4 of its atom's shortest bond, so a change in that bond at the face changes the value by that alone.", "With a U, the d or f electrons at a face may have several states, and no other was sought.", "The slab is bare and stoichiometric. A learned potential (PET-OMat) chose its cut and starting positions, from which r²SCAN+U relaxed it, with its middle held. A reconstruction may have been missed.", "The values leave out spin–orbit coupling.", "The remaining notes are on the crystal's structure and ground state.", "In our tests on oxides of divalent Mn or Ni, the gap in r²SCAN with a U was mostly too narrow, by up to 1.8 eV.", "r²SCAN+U can choose the wrong magnetic order, or give one to a crystal that really has none."], "values": {"surface_energy_J_per_m2": 0.74, "ionisation_energy_eV": 5.04, "electron_affinity_eV": 1.8, "ionisation_energy_hse06_eV": 5.53, "electron_affinity_hse06_eV": 1.32, "gap_at_face_eV": 3.24, "tensile_surface_stress_averaged_over_directions_N_per_m": -1.9, "outer_atoms_move_out_from_slab_middle_A": {"Zn": -0.51}, "moment_within_spheres_of_topmost_atoms_μB": {"Mn": 4.24}, "their_moment_within_spheres_in_the_crystal_μB": {"Mn": 4.24}}, "structure": {"cell": {"a": 19.35, "b": 5.911, "c": 5.243, "beta": 90.22}, "sites": [["Zn", "8f", 0.22, 0.1522, 0.2341], ["Mn", "4e", 0, 0.156, 0.25], ["Ta", "8f", 0.1173, 0.3404, 0.7339], ["O", "8f", 0.0609, 0.1254, 0.5935], ["O", "8f", 0.0718, 0.3908, 0.0656], ["O", "8f", 0.1805, 0.396, 0.4354], ["O", "8f", 0.1941, 0.1466, 0.8649]], "relaxed_in": "r²SCAN+U (U = 1.7 eV on Mn)", "starting_structure": "a measured one from the Crystallography Open Database", "slab": {"atoms": 78, "thickness_A": 29.0, "surface_cell": {"a": 5.24, "b": 5.91, "gamma": 90.0}}}, "ground_state": {"method": "r²SCAN+U", "program": "dft", "energy_above_hull_meV_per_atom": 8, "magnetic_order": "antiferromagnetic"}, "notes_on_the_results": {"notes": ["The cut breaks 12.9 Zn–O (2.11 Å) bonds per nm², besides 25.8 Zn–O (2.60 to 2.61 Å) contacts, for the two new faces together."]}, "run_times": {"this_property": ["The learned potential PET-OMat, first guess at the structure, which DFT may not use (26 atoms): 9 s on 4 vCPUs (AMD EPYC).", "The learned potential PET-OMat, screening and relaxations of candidate slabs, 5 runs: from 10 s (at most 96 atoms) to 15 min (at most 200 atoms, 6 faces) on 16 vCPUs (AMD EPYC), summing to 31 min.", "r²SCAN+U relaxation in a fixed cell (52 atoms, 12 k-points, spin-polarised, cell with vacuum, 6 steps): 80 s on 16 vCPUs (AMD EPYC).", "r²SCAN+U single point (52 atoms, 16 k-points, spin-polarised, cell with vacuum): 37 s on 16 vCPUs (AMD EPYC).", "r²SCAN+U single point (26 atoms, 48 k-points, spin-polarised): 89 s on 4 vCPUs (Intel Xeon 6975P-C).", "r²SCAN+U relaxation in a fixed cell, 7 runs (spin-polarised, cell with vacuum): from 54 s (78 atoms, 12 k-points, 2 steps) to 4.3 min (156 atoms, 4 k-points, 9 steps) on 16 vCPUs (AMD EPYC), summing to 16 min.", "r²SCAN+U single point, 13 runs (spin-polarised): from 20 s (26 atoms, 40 k-points) to 3.2 min (156 atoms, 8 k-points, cell with vacuum) on 16 vCPUs, summing to 16 min.", "r²SCAN+U single point with band energies, 4 runs (spin-polarised, cell with vacuum): from 2.7 min (78 atoms, 8 k-points, bands at 22 k-points) to 7.2 min (156 atoms, 8 k-points, bands at 14 k-points) on 16 vCPUs, summing to 20 min.", "r²SCAN+U single point with band energies (26 atoms, 25 k-points, bands at 1 k-point, spin-polarised): 33 s on 4 vCPUs (AMD EPYC).", "HSE06 single point with band energies (26 atoms, 25 k-points, bands at 3 k-points, spin-polarised): 2.0 min on 16 vCPUs (Intel Xeon 6975P-C).", "HSE06 single point, 4 runs (spin-polarised, cell with vacuum): from 2.6 min (52 atoms, 9 k-points) to 8.2 min (104 atoms, 3 k-points) on 16 vCPUs (AMD EPYC), summing to 21 min.", "Together these used 29 vCPU-hours.", "These runs were for 4 cuts of its faces together."]}}